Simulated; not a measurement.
{"formula": "ZnSnAs2", "space_group": "I-42d", "property": "the elastic constants, and the bulk, shear and Young's moduli", "method": {"name": "small strains, starting from the crystal as relaxed in revPBE+D3", "program": "our DFT code", "run_in": "revPBE+D3", "as_run": ["Our DFT code strained the relaxed crystal, in revPBE+D3."], "in_general": "The cell is strained slightly along each independent direction, its atoms are relaxed, and the elastic constants are read from the stresses, in the ground state's own method and magnetic order. The moduli are Hill's means for a dense polycrystal at 0 K. They say how a perfect crystal gives at first, and nothing of when it yields or breaks. Our DFT code, VASP or ABINIT gives the forces and stresses, and our own scripts fit the constants to them. Outside our DFT code they also relax the atoms, and they correct VASP's stress for its cutoff."}, "notes": ["Our DFT code strained the relaxed crystal, in revPBE+D3."], "values": {"bulk_modulus_in_GPa": 62, "shear_modulus_in_GPa": 32, "Young's_modulus_in_GPa": 81}, "structure": {"cell": {"a": 5.827, "c": 11.694}, "sites": [["Zn", "4a", 0, 0, 0], ["Sn", "4b", 0, 0, 0.5], ["As", "8d", 0.2247, 0.25, 0.125]], "relaxed_in": "revPBE+D3", "starting_structure": "a measured one from the Crystallography Open Database"}, "notes_on_the_results": {"notes": ["Elastic constants in GPa (atoms relaxed under strains of about 2%, x along a and y in the plane of a and b): C₁₁ = 88.0, C₁₂ = 49.2, C₁₃ = 48.5, C₃₃ = 90.1, C₄₄ = 42.8, C₆₆ = 43.1.", "A polycrystal, by Hill's mean: bulk modulus 62.1 GPa, shear modulus 31.5 GPa, Young's modulus 80.9 GPa, Poisson's ratio 0.28."]}, "run_times": {"this_calculation": ["Our DFT code, revPBE+D3 relaxation in a fixed cell for the elastic constants, 4 runs (8 atoms, 12×12×12 k-mesh): from 1.8 min (6 steps) to 5.7 min (5 steps) on 16 vCPUs (Intel Xeon), summing to 13 min."]}}